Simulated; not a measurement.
{"formula": "CuInTeS", "space_group": "Cc", "property": "surface energy and band edges", "of": {"face": "(1 1 0)", "terminations": ["Cu, with S at 0.37 Å beneath it as cut", "Te, with In at 0.88 Å beneath it as cut"]}, "method": {"name": "r²SCAN+rVV10 on a slab, with HSE06 for the band edges that are marked so", "program": "dft", "known_error": "In our tests on ten faces, ionisation energies were on average 0.4 eV off in HSE06 and 0.8 in r²SCAN, and up to 1.1 and 1.7 too low (MgO), and seven faces' affinities 0.3 and 0.4 eV off on average, and up to 0.9 and 1.2; the surface energy is untested."}, "notes": ["The cut breaks 7.8 Cu–Te (2.59 to 2.60 Å) and 2.6 In–S (2.52 Å) bonds per nm², for the two new faces together.", "The slab's two sides differ, so its energy and stress are their means, and any pair of numbers is in the order of the terminations.", "The slab is bare and stoichiometric. A learned potential (PET-OMat) chose its cut and starting positions, from which r²SCAN+rVV10 relaxed it, with its middle held. A reconstruction may have been missed.", "The values leave out spin–orbit coupling.", "The remaining notes are on the crystal's structure and ground state.", "r²SCAN+rVV10 puts Cu's and Ag's filled d levels too high, so such a compound's gap is typically 0.6 to 1.1 eV too narrow, and can close."], "structure": {"cell": {"a": 8.259, "b": 8.261, "c": 7.165, "beta": 125.06}, "sites": [["Cu", "4a", 0, 0.0969, 0], ["In", "4a", 0.0433, 0.3608, 0.5004], ["Te", "4a", 0.379, 0.1437, 0.2488], ["S", "4a", 0.4136, 0.3882, 0.7514]], "relaxed_in": "r²SCAN+rVV10", "starting_structure": "a calculated one from the Open Quantum Materials Database", "slab": {"atoms": 32, "thickness_A": 20.9, "surface_cell": {"a": 5.84, "b": 7.16, "gamma": 114.0}}}, "values": {"mean_surface_energy_J_per_m2": 0.54, "ionisation_energy_eV": [5.29, 4.88], "electron_affinity_eV": [4.82, 4.41], "ionisation_energy_hse06_eV": [5.75, 5.26], "electron_affinity_hse06_eV": [4.67, 4.17], "mean_tensile_surface_stress_averaged_over_directions_N_per_m": 0.1, "outer_atoms_move_out_from_slab_middle_A": [{"Cu": -0.8}, {"Te": 0.0}]}, "ground_state": {"method": "r²SCAN+rVV10", "program": "dft", "energy_above_hull_meV_per_atom": 23, "magnetic_order": "none"}, "run_times": {"this_property": ["The learned potential PET-OMat, first guess at the structure, which DFT may not use (8 atoms): 8 s on 4 vCPUs (Intel Xeon).", "The learned potential PET-OMat, screening and relaxations of candidate slabs, 3 runs (at most 128 atoms): from 41 s (1 face) to 3.8 min (14 faces) on 16 vCPUs, summing to 5.7 min.", "r²SCAN+rVV10 single point, 16 runs: from 16 s (24 atoms, 9 k-points, cell with vacuum) to 4.9 min (64 atoms, 40 k-points, cell with vacuum) on 16 vCPUs (AMD EPYC), summing to 16 min.", "r²SCAN+rVV10 single point, 5 runs: from 23 s (8 atoms, 140 k-points) to 60 s (24 atoms, 9 k-points, cell with vacuum) on 4 vCPUs (AMD EPYC), summing to 3.2 min.", "r²SCAN+rVV10 relaxation in a fixed cell, 8 runs (16 k-points, cell with vacuum): from 45 s (24 atoms, 6 steps) to 1.8 min (40 atoms, 5 steps) on 16 vCPUs (AMD EPYC), summing to 9.2 min.", "r²SCAN+rVV10 single point with band energies, 4 runs (cell with vacuum): from 82 s (32 atoms, 20 k-points, bands at 29 k-points) to 91 s (40 atoms, 16 k-points, bands at 20 k-points) on 16 vCPUs (AMD EPYC), summing to 5.7 min.", "r²SCAN+rVV10 single point with band energies, 2 runs (8 atoms, bands at 1 k-point): 11 s (75 k-points) and 12 s (100 k-points) on 4 vCPUs (AMD EPYC).", "HSE06 single point with band energies (8 atoms, 75 k-points, bands at 1 k-point): 39 s on 16 vCPUs (AMD EPYC).", "HSE06 single point, 4 runs (24 atoms, 9 k-points, cell with vacuum): 7.4 to 9.8 min each on 16 vCPUs (AMD EPYC), summing to 35 min.", "Together these used 20 vCPU-hours.", "These runs were for 5 cuts of its faces together."]}}